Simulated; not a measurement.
{"formula": "Eu2GeS4", "space_group": "P2_1", "property": "spontaneous polarisation and its reversal", "method": {"name": "r²SCAN, by the Berry phase along a path from a relaxed non-polar structure, at 0 K", "program": "The DFT code, with our own scripts for that structure, the path, the branch and the barrier", "known_error": "In our tests on 22 ferroelectric phases, the polarisation at 0 K was typically 28% from the one measured at finite temperature and usually too high, by half or more in all five with barriers under 5 meV per atom. At worst it was 6.6 times the measured one in SrBi₂Ta₂O₉ and 3.5 times in Sn₂P₂S₆, or 1.9 and 2.3 times other published values, which we took up only after seeing those misses. No measurement tests the barrier or the field."}, "notes": ["The polarisation is the change from the reference, a non-polar structure halfway to the reversed crystal, on the one branch that the Berry phase follows over 6 points of a path from there to the crystal, which are interpolated and not relaxed. It is the charge that this route carries, and one that moves other atoms, or turns whole molecules, can give another size or the opposite sign.", "The reference was relaxed with its symmetry held, and is given with its own axes, origin and order of sites.", "The shifts of the crystal's sites run from the reference to the crystal, and are measured from the mean of the S atoms.", "The reference is the top of the path. Another route could be easier.", "The ideal field comes from the path's steepest slope of the energy against the polarisation, with the whole crystal turning over at once. Real crystals switch at far lower fields, by moving the walls between domains, if they don't break down first.", "The search went on to far references, which take a large shear, or a shift of over 1.2 Å for some atom or 0.56 Å as a root mean square.", "Of six far references that were found, DFT was given only the two that a learned potential, PET-OMat, chose after relaxing each itself. No value here is the potential's.", "References were sought only in the crystal's primitive cell. An antipolar order that needs a larger cell wasn't tried, and could lie far lower, even below the crystal.", "The remaining notes are on the crystal's structure and ground state.", "r²SCAN can make the volume of a compound of divalent Eu 5% too small.", "r²SCAN puts europium's filled 4f states too high, so the real gap may be much wider than r²SCAN's.", "r²SCAN can choose the wrong magnetic order, or give one to a crystal that really has none."], "structure": {"cell": {"a": 6.646, "b": 6.793, "c": 8.025, "beta": 107.98}, "sites": [["Eu", "2a", 0.2161, 0, 0.0519], ["Eu", "2a", 0.2605, 0.9899, 0.5655], ["Ge", "2a", 0.2344, 0.53, 0.8035], ["S", "2a", 0.011, 0.2647, 0.264], ["S", "2a", 0.0302, 0.2644, 0.7487], ["S", "2a", 0.4155, 0.5763, 0.0826], ["S", "2a", 0.4298, 0.5639, 0.6256]], "relaxed_in": "r²SCAN", "starting_structure": "a calculated one from the Materials Project"}, "values": {"spontaneous_polarisation_μC_per_cm2": 14.3, "switching_barrier_upper_bound_meV_per_atom": 6.7, "polar_well_depth_upper_bound_meV_per_atom": 6.7, "ideal_switching_field_upper_bound_MV_per_cm": 4.7, "its_components_along_the_axes_μC_per_cm2": {"b": -14.3}, "quanta_between_branches_μC_per_cm2": {"b": 31.6}, "shifts_along_the_polarisation_Å": {"Eu1": 0.29, "Eu2": 0.36, "Ge": 0.08, "S1": 0.22, "S2": 0.16, "S3": -0.23, "S4": -0.15}, "reference_band_gap_eV": 0.23, "reference_energy_above_the_crystal_meV_per_atom": 6.7, "reference_structure": {"space_group": "P2_1/m", "cell": {"a": 6.673, "b": 6.656, "c": 8.078, "beta": 107.94}, "sites": [["Eu", "2e", 0.2216, 0.25, 0.0547], ["Eu", "2e", 0.2606, 0.25, 0.5651], ["Ge", "2e", 0.7683, 0.25, 0.1973], ["S", "2e", 0.5773, 0.25, 0.3778], ["S", "2e", 0.5898, 0.25, 0.9173], ["S", "4f", 0.0072, 0.0041, 0.7427]]}}, "ground_state": {"method": "r²SCAN", "program": "dft", "energy_above_hull_meV_per_atom": 0, "magnetic_order": "ferromagnetic"}, "notes_on_the_results": {"notes": ["The path has a gap at every point that was calculated.", "A far one, in space group P-42_1c, lies 23.6 meV per atom above the crystal. It gives no polarisation, since a point on the way to it came out with no gap, or one under 0.15 eV, which in a magnet may be a failing of the calculation."]}, "run_times": {"this_property": ["r²SCAN relaxation, 6 runs (14 atoms, spin-polarised): from 25 s (96 k-points, 2 steps) to 84 s (54 k-points, 16 steps) on 16 vCPUs (AMD EPYC), summing to 5.2 min.", "r²SCAN single point, 2 runs (14 atoms, spin-polarised): 19 s (120 k-points) and 42 s (270 k-points) on 16 vCPUs (AMD EPYC).", "r²SCAN single point with band energies, 5 runs (14 atoms, spin-polarised): from 18 s (120 k-points, bands at 10 k-points) to 73 s (96 k-points, bands at 93 k-points) on 16 vCPUs (AMD EPYC), summing to 3.0 min.", "r²SCAN single point with Berry-phase polarisation, 12 runs (14 atoms, 4×4×4 k-mesh, spin-polarised): 57 s to 3.6 min each on 16 vCPUs (AMD EPYC), summing to 21 min.", "r²SCAN single point with Berry-phase polarisation (14 atoms, 4×4×4 k-mesh, spin-polarised): 3.9 min on 4 vCPUs (AMD EPYC).", "The learned potential PET-OMat, screening of polarisation-switching paths (14 atoms, 6 paths): 27 s on 4 vCPUs (Intel Xeon).", "r²SCAN single point with Berry-phase polarisation, stopped by an error, 2 runs (14 atoms, 4×4×4 k-mesh, spin-polarised): 69 to 76 s each on 16 vCPUs (AMD EPYC).", "Together these used 8.9 vCPU-hours."]}}